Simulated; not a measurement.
{"formula": "SrCaY2Te4", "space_group": "P2/m", "property": "orbital make-up of the electronic states", "method": {"name": "r²SCAN+rVV10, with Löwdin's projections of the states", "program": "our DFT code", "known_error": "In our tests on 61 crystals, our DFT code and VASP agreed within 0.05 eV on a centre and 1 point on a share nine times in ten, but another choice of orbitals often changes a share by 10 to 60% of itself, and typically moves a centre by 0.1 eV, or by 0.3 for an early metal's d and 0.7 for a metal's p."}, "notes": ["Our DFT code projects the states on free atoms' orbitals, made orthogonal by Löwdin's method, and our own script averages over energy, so counts and shares are approximate.", "A shell's centre is the mean energy of the middle 80% of its filled states, over all its element's atoms, and its marks are the means around their 10% and 90% points. Its count includes its share of the bonds, so a formally empty shell has one too.", "Energies are from the Fermi level, and states are counted down to −17 eV. A shell may have gaps between its marks, so its centre is a mean and needn't be a level. Weight in a distant band can pull a mark far out, and the centre too.", "Densities of states are of both spins, and are converged to about 5%, except beside narrow peaks and in dips. Those at the Fermi level are averaged over about 0.1 eV, so beside a steep edge they take in its tail.", "The rest of the states lies in shells that aren't named, such as most elements' outer s, or in no orbital, as between the atoms. Most metals' empty p shells aren't projected on, so their neighbours' counts and shares take in part of that weight.", "The empty d shells of Sr and Ca are projected on for the shares, and not for the counts.", "The d shells of Sr, Ca and Y are wide enough to take in part of the neighbours' states, so their weight in the filled states and at the Fermi level can be too high.", "These states are calculated without spin–orbit coupling, which would split Te 5p."], "structure": {"cell": {"a": 7.656, "b": 4.419, "c": 7.806, "beta": 109.03}, "sites": [["Sr", "1a", 0, 0, 0], ["Ca", "1e", 0.5, 0.5, 0], ["Y", "1f", 0, 0.5, 0.5], ["Y", "1g", 0.5, 0, 0.5], ["Te", "2m", 0.2523, 0, 0.7411], ["Te", "2n", 0.2595, 0.5, 0.2629]], "relaxed_in": "r²SCAN+rVV10", "starting_structure": "a calculated one from the Alexandria database"}, "values": {"filled_shells": {"Y 4d": {"electrons_per_atom": 2.2, "centre_eV": null, "lower_mark_eV": null, "upper_mark_eV": -0.2}, "Te 5s": {"electrons_per_atom": 1.7, "centre_eV": -12.61, "lower_mark_eV": -12.9, "upper_mark_eV": -12.4}, "Te 5p": {"electrons_per_atom": 4.9, "centre_eV": -4.24, "lower_mark_eV": -5.4, "upper_mark_eV": -3.3}}, "states_at_the_fermi_level_per_eV_per_atom": 0.44, "mean_states_per_eV_per_atom_in_ranges_from_the_fermi_level": {"−1.5 to 0 eV": 0.17, "−0.3 to 0 eV": 0.4, "0 to 0.3 eV": 0.43, "0 to 1.5 eV": 0.66}, "shares_at_the_fermi_level_percent": {"Y 4d": 65, "Sr 4d": 10, "Ca 3d": 9, "Te 5p": 8, "the rest": 7}, "states_at_the_fermi_level_per_eV_per_atom_of_its_element": {"Sr 4d": 0.37, "Ca 3d": 0.31, "Y 4d": 1.15, "Te 5s": 0.004, "Te 5p": 0.067}}, "ground_state": {"method": "r²SCAN+rVV10", "program": "our DFT code", "energy_above_hull_meV_per_atom": 38, "magnetic_order": "none"}, "notes_on_the_results": {"notes": ["Part of Y 4d lies far down, among the s bands, which pull its lower mark down to −9.3 eV, and can pull its centre too, which comes out at −3.36 eV, so neither is given as a value.", "Within 1.5 eV of the Fermi level the density of states, per eV and atom and averaged over about 0.1 eV, is highest (1.27) at the upper end of that range. Unaveraged, it is under 0.002, as in a gap or a very light band, from about −2.41 to −1.16 eV."]}, "run_times": {"this_property": ["Our DFT code, r²SCAN+rVV10 single point with density of states, 2 runs (8 atoms, 200 k-points, 1,215-point k-mesh for the density of states): 37 to 38 s each on 16 vCPUs (AMD EPYC).", "Of these, the runs added for the analysis of the shells (methods run: r²SCAN+rVV10) used 9.9 vCPU-minutes.", "Of these, the runs added for the analysis of the Fermi level (methods run: r²SCAN+rVV10) used 10 vCPU-minutes.", "A calculation may also rest on runs that weren't added for it."]}}